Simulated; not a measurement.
{"formula": "Sc3AuC2", "space_group": "P6_3/mmc", "property": "refractive index and optical absorption", "method": {"name": "r²SCAN by independent particles, moved to HSE06's gap, without excitons, local fields, phonons or spin–orbit coupling", "program": "dft"}, "notes": ["The remaining notes are on the crystal's structure and ground state.", "In an intermetallic compound, boride, carbide or silicide of a transition metal, the gap in r²SCAN can be too wide as well as too narrow."], "caution": "Some of these results are doubtful; see the notes after them.", "structure": {"cell": {"a": 3.382, "c": 18.927}, "sites": [["Sc", "2a", 0, 0, 0], ["Sc", "4f", "1/3", "2/3", 0.1312], ["Au", "2b", 0, 0, 0.25], ["C", "4f", "1/3", "2/3", 0.5762]], "relaxed_in": "r²SCAN", "starting_structure": "a calculated one from the Open Quantum Materials Database"}, "values": {"refractive_index_at_589_nm": null, "onset_of_direct_absorption_at_1_per_μm_eV": null}, "ground_state": {"method": "r²SCAN", "program": "dft", "energy_above_hull_meV_per_atom": 8, "magnetic_order": "none"}, "notes_on_the_results": {"notes": ["The unshifted direct gap is under 0.15 eV. The dipoles grow as one over that gap, and a shift doesn't shrink them, so the absorption near the edge can be far too high. So none of the figures in these notes is given as a value.", "Optical spectrum by independent particles, in the DFT code with r²SCAN, without excitons, local fields, phonons or spin–orbit coupling. Every transition is moved up by 0.20 eV, which makes the least direct gap 0.33 eV, as in HSE06. The band gap in HSE06 is 0.24 eV, and without phonons nothing is absorbed between the two.", "The transition across r²SCAN's least direct gap, at M, is forbidden or nearly so: its Kane energy 2|p|²/m is under 0.01 eV. The first one at that point whose mean Kane energy is 1 eV or more lies 0.94 eV higher.", "Averaged over polarisations, absorption reaches 1 per μm (10⁴ cm⁻¹) at 1.06 eV, which is 0.82 eV above the band gap of 0.24 eV, and 10 per μm at 1.25 eV. At 589 nm (2.10 eV) it is 90 per μm. Direct absorption that is under 1 per μm, but can still matter in a thick piece, begins at the least direct gap of 0.33 eV.", "Some polarisation reaches 1 per μm at 1.04 eV, and at 1.13 eV all of them do, a spread of 0.08 eV. By axis, it is first reached at 1.04 eV across c and 1.13 eV along c.", "Up to 7 eV, the mean ε₂, smoothed by 0.1 eV, has peaks of 0.82 at 0.5 eV, 41 at 2.0 eV, 7.3 at 4.8 eV and 9.1 at 5.9 eV.", "With the ions held, the mean permittivity is 21.58 in the static limit, for a long-wave index of 4.65 and a birefringence of 0.345. At 589 nm the mean refractive index is 4.78 (4.57 across c and 5.17 along c), with a birefringence of 0.599. That photon's energy lies above the direct gap, so the index there is the real part of a complex one, and can change fast with the wavelength. The mean index doesn't rise from 656 nm to 486, where it is 6.14 and 3.10, so it has no Abbe number.", "Sunlight (AM1.5G) offers 69.0 mA/cm² above the band gap of 0.24 eV, of which a film 500 nm thick on a mirror, with no reflection at its front, absorbs 54.1 by direct transitions. With only the radiative loss of a perfect absorber with that gap, the film's efficiency would be 2.0%.", "The shift exceeds the gap that it corrects, so the strength of the absorption near the edge is uncertain. If p, d or f levels of Au form a band edge, spin–orbit coupling mixes them, which can brighten a weak or forbidden transition, though not one that parity forbids, and can shrink the spread between polarisations.", "The remaining notes are on the crystal's structure and ground state.", "Spin–orbit coupling takes the ground state's density of states at the Fermi level from 0.00 to 0.12 per eV per atom."], "on_the_method": {"known_error": "Our tests don't cover a spectrum that fails its checks."}}, "run_times": {"this_property": ["HSE06 single point (12 atoms, 128 k-points): 29 s on 16 vCPUs (AMD EPYC).", "HSE06 single point with band energies (12 atoms, 128 k-points, bands at 5 k-points): 39 s on 16 vCPUs (AMD EPYC).", "r²SCAN single point with independent-particle optics (12 atoms, 242 k-points, 130 bands, k·p interpolation between the k-points): 84 s on 4 vCPUs (AMD EPYC).", "r²SCAN single point with independent-particle optics (12 atoms, 242 k-points, 1 k-point for the optics, 45 empty bands): 19 s on 4 vCPUs (AMD EPYC).", "Together these used 25 vCPU-minutes."]}}